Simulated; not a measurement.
{"conductor": "IrSi (MnP type)", "space_group": "Pnma (62)", "shape": "a free-standing (001) film with both faces ending in Si that, as cut, lies 0.89 Å above the next layer, of Ir", "atoms_in_the_bare_cut's_repeat": "Ir4Si4", "nominal_thickness_nm_at_r²SCAN's_lattice": 0.63, "series": ["The (001) films of IrSi (MnP type) with both faces ending in Si that, as cut, lies 0.89 Å above the next layer, of Ir", "Conductors' bare films of about 0.7 nm in thickness"], "about": "The ballistic conductance counts the channels that are open along the current, with the atoms at rest. It's the most that this perfect periodic structure could pass, with ideal contacts, and isn't a resistivity: a real line conducts far less once it's longer than a mean free path, and roughness can scatter its surface's states most.", "method": "Plane-wave PAW DFT in VASP, in r²SCAN, PBEsol, RPBE and PBEsol+SOC, at 450 eV, with the datasets Si and Ir, about 15 Å of vacuum and no dipole correction. The structure is r²SCAN's, and in PBEsol and RPBE it's scaled evenly to that method's own bulk volume, without being relaxed again. PBEsol+SOC adds spin–orbit coupling to PBEsol's converged potential, without further self-consistency. The self-consistent run, which gives the work function, has a Gaussian smearing of 0.06 eV, and k-points that span 60 Å or more. In its fixed potential we took the bands and their slopes at 894 k-points in r²SCAN, on a mesh that is 3 times as fine near the Fermi level. Our own script then continued each level linearly across its cell of that mesh, found the chemical potential at 300 K, and averaged the number of open channels over the electrons' energies. The bulk's values are calculated likewise, along the same direction. The nominal thickness is that of a layer that holds the conductor's atoms at the bulk's mean volume for an atom. The excess energy is at 0 K, over as much of the bulk crystal as its atoms make. 1 fΩ m² is 10⁻¹⁵ Ω m², and one quantum is 77.5 µS.", "structure_found_by": "It's a flat cut through the crystal. It keeps r²SCAN's bulk lattice along its plane, in the shortest repeat. PBEsol relaxed all its atoms, both as cut and from a shaken start with no symmetry. The shaken one ended no lower, to within 5 meV, so r²SCAN then relaxed the other. Longer repeats and other packings weren't searched, so it needn't be the lowest form, and a real film might reconstruct or break up. r²SCAN's relaxation has 0.1 eV of smearing, and k-points that span 40 Å or more. With those it also tried a start with parallel moments and one with mixed signs. No moment of 0.1 μB stayed that lowers the cell by 3 meV, so the final runs start with no spin.", "tests": "Our sums gave free electrons' exact conductance within 1% in one, two and three dimensions, but they can miscount at a node or a small gap, usually upwards, unless the mesh there is very fine. Several metals' bulk conductances are within about 1% of those that a second code, our DFT code, gave by another method, and CoSi's and CuAl2's within 3%. A finer mesh moved most tested bulks' by at most about 1%. In seven films, of Cu, Ru, Mo, NiAl, MoP, CoSi and NbAs, a cutoff of 600 eV, 5 Å more vacuum, denser k-points or a finer mesh for the bands moved r²SCAN's conductance by at most 1.1%, its excess energy by 0.4% and its work function by 0.03 eV (0.7%). ", "lab_check": "The conductance hasn't been checked against measurements. The work functions missed our check, on 24 clean faces of ten elements, in films of 1.5 nm or more, against Derry, Kern and Worth's recommended values (as arXiv:1902.07811 quotes them). On average r²SCAN's were 0.28 eV (5.9%) off, PBEsol's 0.20 eV (4.2%) and RPBE's 0.41 eV (8.7%), mostly too low, where our mark was 5%. Their changes between faces were 38 to 43% off, against a mark of 35%, though about 89% had the right sign.", "doubts": ["Some of these results are doubtful; see the notes after them."], "results": {"r²SCAN": {"ballistic_conductance_along": {"[010]": {"in_quanta_of_2e2_over_h_per_nm_of_width": 3.57, "per_area_of_the_cross_section_per_fOhm_m2": 0.441, "the_bulk's_per_fOhm_m2": 0.681, "over_the_bulk's": 0.648, "quanta_with_the_chemical_potential_shifted_by_eV": {"-0.2": 5.72, "-0.1": 3.79, "+0.1": 5.03, "+0.2": 5.67}, "conductivity_over_the_bulk's_if_all_states_had_one_lifetime": 0.495}, "[100]": {"in_quanta_of_2e2_over_h_per_nm_of_width": 1.73, "per_area_of_the_cross_section_per_fOhm_m2": 0.213, "the_bulk's_per_fOhm_m2": 0.188, "over_the_bulk's": 1.13, "quanta_with_the_chemical_potential_shifted_by_eV": {"-0.2": 3.38, "-0.1": 2.14, "+0.1": 1.78, "+0.2": 1.71}, "conductivity_over_the_bulk's_if_all_states_had_one_lifetime": 1.49}}, "density_of_states_at_the_chemical_potential_per_eV_and_atom_of_the_conductor": 0.33, "the_bulk's_density_of_states": 0.323, "work_function_eV": 5.01, "excess_energy_eV_per_atom": 0.651, "excess_energy_per_nominal_surface_J_m2": 2.31}, "PBEsol": {"lengths_scaled_by": 0.9965, "ballistic_conductance_along": {"[010]": {"in_quanta_of_2e2_over_h_per_nm_of_width": 3.92, "per_area_of_the_cross_section_per_fOhm_m2": 0.486, "the_bulk's_per_fOhm_m2": 0.693, "over_the_bulk's": 0.701, "quanta_with_the_chemical_potential_shifted_by_eV": {"-0.2": 5.92, "-0.1": 3.97, "+0.1": 5.51, "+0.2": 5.98}, "conductivity_over_the_bulk's_if_all_states_had_one_lifetime": 0.549}, "[100]": {"in_quanta_of_2e2_over_h_per_nm_of_width": 1.74, "per_area_of_the_cross_section_per_fOhm_m2": 0.216, "the_bulk's_per_fOhm_m2": 0.2, "over_the_bulk's": 1.08, "quanta_with_the_chemical_potential_shifted_by_eV": {"-0.2": 3.57, "-0.1": 2.26, "+0.1": 1.79, "+0.2": 1.62}, "conductivity_over_the_bulk's_if_all_states_had_one_lifetime": 1.41}}, "density_of_states_at_the_chemical_potential_per_eV_and_atom_of_the_conductor": 0.38, "the_bulk's_density_of_states": 0.352, "work_function_eV": 4.96, "excess_energy_eV_per_atom": 0.675, "excess_energy_per_nominal_surface_J_m2": 2.41}, "RPBE": {"lengths_scaled_by": 1.0094, "ballistic_conductance_along": {"[010]": {"in_quanta_of_2e2_over_h_per_nm_of_width": 3.84, "per_area_of_the_cross_section_per_fOhm_m2": 0.469, "the_bulk's_per_fOhm_m2": 0.676, "over_the_bulk's": 0.694, "quanta_with_the_chemical_potential_shifted_by_eV": {"-0.2": 5.84, "-0.1": 3.64, "+0.1": 5.33, "+0.2": 5.8}, "conductivity_over_the_bulk's_if_all_states_had_one_lifetime": 0.571}, "[100]": {"in_quanta_of_2e2_over_h_per_nm_of_width": 1.76, "per_area_of_the_cross_section_per_fOhm_m2": 0.215, "the_bulk's_per_fOhm_m2": 0.197, "over_the_bulk's": 1.09, "quanta_with_the_chemical_potential_shifted_by_eV": {"-0.2": 3.53, "-0.1": 2.15, "+0.1": 1.8, "+0.2": 1.67}, "conductivity_over_the_bulk's_if_all_states_had_one_lifetime": 1.51}}, "density_of_states_at_the_chemical_potential_per_eV_and_atom_of_the_conductor": 0.358, "the_bulk's_density_of_states": 0.371, "work_function_eV": 4.81, "excess_energy_eV_per_atom": 0.547, "excess_energy_per_nominal_surface_J_m2": 1.9}, "PBEsol+SOC": {"lengths_scaled_by": 0.9965, "ballistic_conductance_along": {"[010]": {"in_quanta_of_2e2_over_h_per_nm_of_width": 3.42, "per_area_of_the_cross_section_per_fOhm_m2": 0.424, "the_bulk's_per_fOhm_m2": 0.68, "over_the_bulk's": 0.624, "quanta_with_the_chemical_potential_shifted_by_eV": {"-0.2": 4.77, "-0.1": 4.43, "+0.2": 5.52}, "conductivity_over_the_bulk's_if_all_states_had_one_lifetime": 0.447}, "[100]": {"in_quanta_of_2e2_over_h_per_nm_of_width": 1.67, "per_area_of_the_cross_section_per_fOhm_m2": 0.207, "the_bulk's_per_fOhm_m2": 0.193, "over_the_bulk's": 1.07, "quanta_with_the_chemical_potential_shifted_by_eV": {"-0.2": 2.98, "-0.1": 2.69, "+0.1": 1.62, "+0.2": 1.49}, "conductivity_over_the_bulk's_if_all_states_had_one_lifetime": 1.19}}, "density_of_states_at_the_chemical_potential_per_eV_and_atom_of_the_conductor": 0.396, "the_bulk's_density_of_states": 0.356}}, "agreement_on_the_conductance_per_area": {"[010]": {"range_across_methods_as_percent_of_their_mean": 14, "it_is": "below the bulk's in every method"}, "[100]": {"range_across_methods_as_percent_of_their_mean": 4, "it_is": "above the bulk's in every method"}}, "inside_the_film": {"about": "In r²SCAN. The shares of the conductance along [010] weigh each state by its projections on the atoms' spheres, which favour d orbitals.", "layers": 8, "spacings_of_the_top_layers_in_the_bulk_and_here_A": [[0.894, 0.874], [0.559, 0.301], [0.894, 1.083]], "percent_of_the_conductance_by_layer_from_the_top": [["Si", 5.9], ["Ir", 18.6], ["Ir", 22.2], ["Si", 3.3], ["Si", 3.3], ["Ir", 22.2], ["Ir", 18.6], ["Si", 5.9]]}, "structure_in_r²SCAN": {"repeat_A": [[3.2566, 0.0, 0.0], [0.0, 5.5489, 0.0]], "currents'_directions": {"[010]": [1.0, 0.0, 0.0], "[100]": [0.0, -1.0, 0.0]}, "atoms_A": [["Si", 4.071, -1.258, 7.653], ["Ir", 2.442, -2.841, 8.528], ["Ir", 2.442, -0.019, 8.829], ["Si", 4.071, -3.913, 9.912], ["Si", 2.442, -1.636, 10.588], ["Ir", 4.071, 0.019, 11.671], ["Ir", 4.071, -2.707, 11.972], ["Si", 2.442, -4.29, 12.847]]}, "notes_on_the_results": {"doubts": ["In PBEsol+SOC the conductance changes by over half within 0.1 eV of the chemical potential, so a small error in the levels would move it much."]}, "run_times": ["r²SCAN relaxation of a bulk crystal, in VASP, 2 runs (8 atoms): 68 to 396 s each on 16 vCPUs (AMD EPYC).", "r²SCAN bands of a bulk crystal, in VASP (8 atoms): 623 s on 32 vCPUs (AMD EPYC).", "PBEsol relaxation of a bulk crystal, in VASP, 2 runs (8 atoms): 51 to 245 s each on 16 vCPUs (AMD EPYC).", "PBEsol bands of a bulk crystal, in VASP (8 atoms): 391 s on 32 vCPUs (AMD EPYC).", "RPBE relaxation of a bulk crystal, in VASP, 2 runs (8 atoms): 37 to 242 s each on 16 vCPUs (AMD EPYC).", "RPBE bands of a bulk crystal, in VASP (8 atoms): 320 s on 32 vCPUs (AMD EPYC).", "PBEsol bands with spin–orbit coupling of a bulk crystal, in VASP (8 atoms): 1,345 s on 32 vCPUs (Intel Xeon).", "PBEsol relaxation of a film, in VASP, 2 runs (8 atoms): 126 to 206 s each on 16 vCPUs (AMD EPYC).", "r²SCAN relaxation of a film, in VASP (8 atoms): 493 s on 16 vCPUs (AMD EPYC).", "r²SCAN single point of a film, in VASP, 2 runs (8 atoms): 411 to 425 s each on 16 vCPUs (AMD EPYC).", "r²SCAN bands of a film, in VASP (8 atoms): 2,716 s on 16 vCPUs (AMD EPYC).", "r²SCAN single point of a bulk crystal, in VASP (8 atoms): 262 s on 16 vCPUs (AMD EPYC).", "PBEsol bands of a film, in VASP (8 atoms): 1,222 s on 16 vCPUs (AMD EPYC).", "PBEsol single point of a bulk crystal, in VASP (8 atoms): 158 s on 16 vCPUs (AMD EPYC).", "RPBE bands of a film, in VASP (8 atoms): 2,374 s on 16 vCPUs (AMD EPYC).", "RPBE single point of a bulk crystal, in VASP (8 atoms): 130 s on 16 vCPUs (AMD EPYC).", "PBEsol bands with spin–orbit coupling of a film, in VASP (8 atoms): 6,792 s on 16 vCPUs (AMD EPYC)."]}